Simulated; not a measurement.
{"fragment": "Me-amd", "formula": "C4H9N2", "abbreviations": {"Me-amd": "N,N'-dimethylacetamidinate, C4H9N2"}, "face": "NiAl(100)", "about": "Part of a network of reactions for the thermal atomic layer deposition of NiAl on itself. The slab was cut from the crystal at rev-vdW-DF2's lattice (a = 2.881 Å), and is 8.6 Å thick, with its lowest 57% of atoms held and Al outermost. In rev-vdW-DF2 its surface energy is 26% above that of the lowest face that was tried, (110), at chemical potentials midway between those of the film's equilibria with its two neighbouring solids. In rev-vdW-DF2's tests of this slab with Cl, CO and an adatom, a finer k-mesh than the energies' moved an energy of adsorption by up to 0.02 eV (1.4%), a wider cell (where the site was the same) by 0.007 eV (0.4%), and more held layers by 0.03 eV (1.9%), where the percentages are of those energies' mean size.", "method": "Plane-wave PAW DFT. rev-vdW-DF2 made the structures and vibrations, from starts that learned potentials proposed, and r²SCAN+rVV10, optB88-vdW and RPBE are single points on those structures. optB88-vdW is close kin to rev-vdW-DF2, so their agreement shows little, and RPBE has no dispersion, so it binds large fragments too weakly. A star marks what is adsorbed. Each fragment is alone in its cell on a clean face, where a film that grows is crowded and rough. Energies are electronic, with no zero-point energy unless they say so. The slab is Al48Ni36, with its lowest 48 atoms held, in a cell of 1.00 nm² by 27.5 Å, with a dipole correction. Its k-mesh is 2×2 shifted for structures and 3×3 shifted for energies, which are extrapolated from a Gaussian smearing of 0.2 eV. Each energy had a search for lower electronic states. rev-vdW-DF2's also tested for a magnet, and the other methods have spin only where it found one. Free molecules and solids were relaxed in rev-vdW-DF2 too, in cells and meshes of their own, and each method has one cutoff for them and the slab. Atoms count as bonded within 1.22 times the sum of their covalent radii plus 0.1 Å, and hollows of different stacking aren't told apart. Wavenumbers are with the slab held still, so by the reduced mass the stretch of a bond to one of its atoms is too low, by up to about half where that atom is much the lighter.", "search": "The learned potential PET-MAD relaxed 112 starts, which were made by docking it at random sites. It then tried 96 changes to the lowest. Another learned potential relaxed 144 more starts. DFT relaxed 7 of the proposed structures.", "known_errors": ["Against 9 binding energies of H, O and small molecules on Ru, Rh and Ir, derived from measurements, the mean absolute error was 0.33 eV (29% of the mean size) in rev-vdW-DF2, 0.49 (43%) in r²SCAN+rVV10, 0.33 (29%) in optB88-vdW and 0.29 (25%) in RPBE. In rev-vdW-DF2, all of them were too strong. RPBE's error is mostly that of NH₃ and two alkanes, which it binds too weakly or not at all. In rev-vdW-DF2, 7 differences between them of over 0.2 eV (0.61 on average) were 25% off, and 100% had the right sign. So rev-vdW-DF2 missed our pass mark (0.2 eV and 25%, with differences under 50% off and 85% right in sign). Trends between faces are barely tested. No measured case had a halogen, a precursor or a large ligand, or was on Mo or a compound.", "A random 75 early fragments were searched again, about three times as hard and from another seed. In rev-vdW-DF2 that found a state over 0.1 eV lower (3% of a mean formation energy) in 6 of them, by at most 0.8 eV. The larger ones among them had had about 50 to 65 starts on PET-MAD, where later ones have 112."], "formation_energy_eV": {"reaction": "4 CH4(g) + 2 NH3(g) → Me-amd* + 6.5 H2(g)", "rev-vdW-DF2": 1.59, "r²SCAN+rVV10": 2.07, "optB88-vdW": 1.34, "RPBE": 3.75, "range": "2.41 eV, 110% of their mean size (0.73 eV without RPBE)", "signs": "agree"}, "in_rev-vdW-DF2": {"bonded": "N to 2 Al (×2); C to 1 Al", "bonds_to_the_slab_Å": {"N5–Al(s)": [1.9, 2.1], "C6–Al(s)": [2.14], "N11–Al(s)": [1.91, 2.09]}, "own_bonds_Å": {"C1–N5": 1.47, "N5–C6": 1.52, "C6–C7": 1.52, "C6–N11": 1.52, "N11–C12": 1.47}, "bader_charge_e": -2.41, "bader_charges_e": {"C1": 0.31, "N5": -1.49, "C6": -0.04, "C7": 0.02, "N11": -1.49, "C12": 0.31}, "work_function_eV": {"clean": 4.22, "with_it": 3.57}, "largest_move_of_a_slab_atom_Å": 0.66, "wavenumbers_cm-1": "99 124 133 181 215 231 255 262 272 302 322 339 349 524 530 707 745 752 1001 1019 1062 1062 1068 1101 1105 1132 1177 1349 1384 1395 1423 1425 1433 1443 1449 1450 2900 2903 2916 2960 2962 2965 2973 2981 2997", "poses_and_their_eV_above_it_on_the_structures_mesh": [["N to 1 Al (×2)", -0.01], ["N to 2 Al (×2); C to 1 Al", 0.0], ["N to 2 Al (×2); C to 2 Al", 0.45]], "structure_Å": "C1 0.00 0.00 2.77; H2 0.33 0.80 3.46; H3 -0.67 -0.68 3.32; H4 0.89 -0.58 2.48; N5 -0.63 0.54 1.56; C6 -1.79 1.50 1.74; C7 -2.54 1.34 3.05; H8 -3.36 2.08 3.10; H9 -2.99 0.34 3.10; H10 -1.91 1.48 3.95; N11 -1.12 2.85 1.55; C12 -0.77 3.61 2.76; H13 -0.19 4.49 2.47; H14 -1.67 3.96 3.29; H15 -0.16 3.02 3.47; Al(s) 0.34 1.95 0.35; Al(s) -0.84 -0.48 -0.04; Al(s) -3.10 1.22 0.06; Al(s) -1.74 3.68 -0.05"}, "run_times": ["a search for a fragment's poses with the learned potential PET-MAD (99 atoms): 547 s on 16 vCPUs (Intel Xeon).", "relaxations with a learned potential, and not DFT (99 atoms): 23 s on one shared H100.", "rev-vdW-DF2 relaxation of a slab, 8 runs (84 to 99 atoms): 53 to 226 s each on 16 vCPUs (AMD EPYC, Intel Xeon).", "rev-vdW-DF2 single point on a slab, with a search for lower electronic states, 4 runs (84 to 99 atoms): 37 to 256 s each on 16 vCPUs (AMD EPYC, Intel Xeon).", "r²SCAN+rVV10 single point on a slab, with a search for lower electronic states, 2 runs (84 to 99 atoms): 130 to 467 s each on 16 vCPUs (AMD EPYC, Intel Xeon).", "optB88-vdW single point on a slab, with a search for lower electronic states, 2 runs (84 to 99 atoms): 73 to 110 s each on 16 vCPUs (Intel Xeon).", "RPBE single point on a slab, with a search for lower electronic states, 2 runs (84 to 99 atoms): 44 to 59 s each on 16 vCPUs (AMD EPYC, Intel Xeon).", "rev-vdW-DF2 force constants of an adsorbate by finite differences in the DFT code, 3 runs (99 atoms): 427 to 1,226 s each on 16 vCPUs (AMD EPYC, Intel Xeon)."]}